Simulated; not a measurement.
{"formula": "Sr2RuZnN", "space_group": "P4/mmm", "property": "plasma frequency and Fermi velocity", "method": {"name": "r²SCAN", "program": "The DFT code and BoltzTraP2 26.3.1", "known_error": "In our tests on 28 metals, its plasma frequencies missed the measured ones by 13% in the median and were mostly too high, most of all in the magnets Fe and FeSn, at 1.7 and 2.6 times the measured."}, "notes": ["BoltzTraP2 interpolated the bands from 441 irreducible k-points. The sums over the Fermi surface are at 300 K, without spin–orbit coupling. The plasma frequency is Drude's, unscreened. All electrons are taken to have one mean free path λ, which isn't calculated. Correlations that make electrons heavier are left out."], "values": {"plasma_frequency_eV": 4.73, "rms_fermi_velocity_1e5_m_per_s": 6.41, "resistivity_times_mean_free_path_1e-16_ohm_m2": 14.6, "lowest_plasma_frequency_eV": 3.61, "highest_plasma_frequency_eV": 6.4, "resistivity_times_mean_free_path_along_best_axis_1e-16_ohm_m2": 8.64, "resistivity_times_mean_free_path_along_worst_axis_1e-16_ohm_m2": 22.5}, "structure": {"cell": {"a": 5.382, "c": 3.797}, "sites": [["Sr", "2e", 0, 0.5, 0.5], ["Ru", "1a", 0, 0, 0], ["Zn", "1c", 0.5, 0.5, 0], ["N", "1b", 0, 0, 0.5]], "relaxed_in": "r²SCAN", "starting_structure": "a calculated one from the Alexandria database"}, "ground_state": {"method": "r²SCAN", "program": "dft", "energy_above_hull_meV_per_atom": 68, "magnetic_order": "none"}, "notes_on_the_results": {"notes": ["The plasma frequency is 3.61 eV in the ab plane and 6.40 along c, with a root mean square of 4.73. On their own k-mesh, these sums have 0.46 states per eV and atom at the Fermi level.", "The resistivity times λ is 22.5 × 10⁻¹⁶ Ω m² in the ab plane and 8.64 along c, with a harmonic mean of 14.6."]}, "run_times": {"this_property": ["r²SCAN single point with band energies, 4 runs (5 atoms, 384 k-points): from 14 s (bands at 184 k-points) to 25 s (bands at 320 k-points) on 4 vCPUs, summing to 75 s.", "r²SCAN single point with band energies (5 atoms, 384 k-points, bands at 441 k-points): 7 s on 16 vCPUs (AMD EPYC).", "BoltzTraP2, band interpolation and Boltzmann transport, 3 runs (5 atoms, 5 bands): from 6 s (184 irreducible k-points) to 7 s (441 irreducible k-points) on 4 vCPUs (AMD EPYC), summing to 20 s.", "Together these used 8.2 vCPU-minutes."]}}